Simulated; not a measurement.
{"formula": "Mg6ZrO8", "space_group": "Fm-3m", "property": "point defect", "of": {"defect": "interstitial Zr"}, "method": {"name": "HSE06 supercell at one k-point, with the atoms held where r²SCAN left them after a search in PBEsol, and corrected for its size", "program": "VASP 6.6.1, with our DFT code for the band gap and the permittivities, and pydefect 0.10.1 for the correction"}, "notes": ["VASP then ran HSE06 on five of the defect's structures and on the perfect cell, with the atoms held. Those are the states that were stable in r²SCAN or might become so, with any other spin that lay lowest in PBEsol but that neither of the two could hold, and the hybrid hasn't tested any other charge. The valence-band top is the perfect cell's highest level, moved by r²SCAN's step from its k-point to the true top, and the gap of 6.2 eV is HSE06's by our DFT code.", "Where Zr has a partly filled d or f shell, its levels are less sure, since its structures and spins come from semilocal functionals, and a hybrid too can misplace such a shell.", "Each charge's spin was chosen at a k-point that splits degenerate levels, and in PBEsol unless another came close there, so a higher one may be the true one. Only its likeliest places were calculated, so a lower one may have been missed. Only the nearest neighbours are listed, so longer bonds may be left out.", "The remaining notes are on the crystal's structure and ground state.", "The gap in r²SCAN is typically 20 to 30% too narrow, by our tests."], "caution": "Some of these results are doubtful; see the notes after them.", "structure": {"cell": {"a": 8.577}, "sites": [["Mg", "24d", 0, 0.25, 0.25], ["Zr", "4a", 0, 0, 0], ["O", "8c", 0.25, 0.25, 0.25], ["O", "24e", 0.2404, 0, 0]], "relaxed_in": "r²SCAN", "starting_structure": "a guess, made by putting other elements into a structure that a learned potential had relaxed, and scaling its cell"}, "values": {"host_band_gap_eV": 6.21, "stable_charges": [4, 3, 2, 1, 0], "further_charges_may_be_stable": true, "transition_levels": [{"charges": "+4/+3", "above_valence_band_eV": 4.17, "below_conduction_band_eV": 2.04}, {"charges": "+3/+2", "above_valence_band_eV": 4.84, "below_conduction_band_eV": 1.37}, {"charges": "+2/+1", "above_valence_band_eV": 5.42, "below_conduction_band_eV": 0.79}, {"charges": "+1/0", "above_valence_band_eV": null, "below_conduction_band_eV": null}]}, "ground_state": {"method": "r²SCAN", "program": "our DFT code", "energy_above_hull_meV_per_atom": 139, "magnetic_order": "none"}, "notes_on_the_results": {"notes": ["The perfect crystal gains by a distortion that a defect or a carrier set off in another calculation, so it is probably unstable at 0 K, and these numbers are for the undistorted form.", "Charges from +4 to 0 were calculated, in a supercell of 90 atoms whose images lie 10.5 Å apart. There, at one mean-value k-point, away from Γ, VASP relaxed 14 defect structures with PBEsol, and then, with r²SCAN, the best at each charge that the defect held. A relaxation stops, often at its first step in the second functional, once it is predicted to gain under 4 meV more in the first or 8 meV in the second, and that gain is counted. One that runs out of steps may have up to 50 meV left. The size correction (after Kumagai and Oba) uses a static permittivity of 12.2.", "As the Fermi level rises through the gap, the defect's charge goes from +4 to +3, then +2, then +1, then 0. (+4/+3) lies 4.17 eV above the valence-band top and 2.04 eV below the conduction-band bottom. (+3/+2) lies 4.84 eV above the valence-band top and 1.37 eV below the conduction-band bottom. (+2/+1) lies 5.42 eV above the valence-band top and 0.79 eV below the conduction-band bottom. (+1/0) isn't settled: at a charge of 0, a further electron may well be held like the one before it, but this method can't show by how much. It isn't known whether the defect can turn negative.", "Counting from the valence-band top, the study from r²SCAN's energies, in the same gap, has (+4/+3) at 4.29 eV; (+3/+2) at 4.78 eV; (+2/+1) at 5.26 eV; (+1/0) at 6.19 eV.", "At a charge of +4, it has 6 O at 2.10 Å. At a charge of +3, with one unpaired electron and 81% of the atoms' spin on one Zr, it has 6 O at 2.12 to 2.18 Å. At a charge of +2, with two unpaired electrons and 69% of the atoms' spin on one Zr, it has 6 O at 2.18 to 2.21 Å. At a charge of +1, with three unpaired electrons and 57% of the atoms' spin on one Zr, it has 6 O at 2.21 Å.", "These further numbers aren't settled. By HSE06's own states, at +4, +3, +2, +1 and 0, (+1/0) lies 0.13 eV inside the conduction band. The energy of so spread an electron depends on the cell. At its one k-point, the perfect crystal's lowest empty level lies 0.65 eV above the conduction-band bottom, and the electron gains up to 0.14 eV by exchange with itself.", "HSE06 often makes so wide a gap too narrow, by a few tenths of an eV or, in the widest, by over 2 eV, so levels may lie further from one edge or both than is given, and one just inside the true gap may be missed."], "on_the_method": {"known_error": "This sort of defect wasn't checked systematically, but donors' levels deeper than 0.1 eV were 0.3 eV from measured ones on average, and anion vacancies' 0.5 eV."}}, "run_times": {"this_property": ["Our DFT code, r²SCAN single point (15 atoms, 4×4×4 k-mesh): 4 s on 4 vCPUs (AMD EPYC).", "Our DFT code, HSE06 single point with band energies (15 atoms, 3×3×3 k-mesh, bands at 1 k-point): 13 s on 16 vCPUs (AMD EPYC).", "Our DFT code, r²SCAN single point with band energies (15 atoms, 5×5×5 k-mesh, bands at 4 k-points): 6 s on 4 vCPUs (AMD EPYC).", "Our DFT code, r²SCAN DFPT Γ-point phonons, permittivity and Born charges with their ground state (15 atoms, 4×4×4 k-mesh, further k-points of its own for the field's response): 17 s on 16 vCPUs (AMD EPYC).", "pydefect, finite-size charge corrections, 19 runs: 2 to 3 s each on 4 vCPUs (AMD EPYC), summing to 42 s.", "Its runs, timed or not, include those on the perfect crystal, and the semilocal search for the defect's structures."]}}